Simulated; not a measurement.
{"formula": "AgPuTiS4", "space_group": "Imma", "property": "band gap", "method": {"name": "HSE06, without phonons or spin–orbit coupling", "program": "dft", "known_error": "We have no test on such magnets, and in our tests on four magnetic dioxides of actinides HSE06 missed the measured gap by 0.3 eV on average."}, "notes": ["HSE06 with spin–orbit coupling isn't set up here for magnets.", "Spin–orbit coupling, which is left out, splits a partly filled f shell, and may change this gap markedly.", "The remaining notes are on the crystal's structure and ground state.", "A partly filled 5f shell has several states in r²SCAN, and a calculation can end in one that is up to 0.1 eV per atom above the lowest, with another gap and another ranking of the magnetic orders.", "r²SCAN puts the filled 5f levels of plutonium too high and the empty ones too low, which can close a gap, and then makes its magnetic order unreliable.", "r²SCAN can give a metal moments that are too large, or that the real one lacks, and can choose the wrong order."], "caution": "The crystal's structure or ground state is in some doubt; see the notes after the results.", "values": {"band_gap_eV": 0.14, "gap_type": "direct", "valence_top_at": "Γ", "conduction_bottom_at": "Γ", "least_direct_gap_eV": 0.14, "band_gap_with_spin_orbit_eV": null}, "structure": {"cell": {"a": 7.244, "b": 8.064, "c": 10.736}, "sites": [["Ag", "4e", 0, 0.25, 0.6477], ["Pu", "4a", 0, 0, 0], ["Ti", "4c", 0.25, 0.25, 0.25], ["S", "8h", 0, 0.0388, 0.2528], ["S", "8i", 0.2493, 0.25, 0.0231]], "relaxed_in": "r²SCAN", "starting_structure": "a calculated one from the Alexandria database"}, "ground_state": {"method": "r²SCAN", "program": "dft", "energy_above_hull_meV_per_atom": 13, "band_gap_eV": 0.0, "band_gap_with_spin_orbit_eV": 0.0, "magnetic_order": "ferromagnetic"}, "notes_on_the_results": {"notes": ["Both edges belong to the majority spin.", "The remaining notes are on the crystal's structure and ground state.", "The ground state's moments on plutonium are the spins alone, without the orbital moments that spin–orbit coupling brings. The real moments on plutonium, and their order, may be quite different, or they may vanish.", "Spin–orbit coupling takes the ground state's density of states at the Fermi level from 0.42 to 0.56 per eV per atom."]}, "run_times": {"this_property": ["HSE06 single point with band energies, 3 runs (14 atoms, 4×4×4 k-mesh, spin-polarised): from 13 min (bands at 5 k-points) to 17 min (bands at 4 k-points) on 16 vCPUs (Intel Xeon), summing to 43 min.", "HSE06 single point with band energies (14 atoms, 4×4×4 k-mesh, bands at 5 k-points, spin-polarised): 7.1 min on 32 vCPUs (AMD EPYC).", "PBEsol+U single point, 3 runs (14 atoms, 2×2×2 k-mesh, spin-polarised): 16 to 70 s each on 4 vCPUs (Intel Xeon), summing to 1.8 min.", "PBEsol+U search for the lowest filling of the orbitals (14 atoms, 2×2×2 k-mesh, spin-polarised, light settings): 2.7 min on 4 vCPUs (Intel Xeon).", "Together these used 16 vCPU-hours."]}}